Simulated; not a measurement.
{"formula": "AgAuTe4", "space_group": "P2/c", "property": "relaxed structure and ground state", "method": {"name": "revPBE", "program": "dft", "in_general": "The crystal is relaxed with density functional theory in a plane-wave PAW code, using revPBE, a GGA functional, with spin. DFT starts from a learned potential's guess (PET-MAD or PET-OMat) where that lies near the starting structure, and from the starting structure too where the guess goes far. A few collinear magnetic orders are tried wherever a moment survives, and the relaxation keeps the starting symmetry unless such an order lowers it. All this is at 0 K, for perfectly ordered crystals, without zero-point energy, spin–orbit coupling, a Hubbard U or long-range dispersion forces."}, "values": {"volume_Å3_per_atom": 31.17, "density_g_per_cm3": 7.24, "formation_energy_eV_per_atom": -0.08, "band_gap_eV": 0.0, "magnetic_order": "none"}, "structure": {"cell": {"a": 9.156, "b": 4.751, "c": 10.333, "beta": 123.69}, "sites": [["Ag", "2e", 0, 0.0217, 0.25], ["Au", "2b", 0.5, 0.5, 0], ["Te", "4g", 0.2064, 0.4579, 0.2078], ["Te", "4g", 0.3047, 0.1179, 0.0421]], "relaxed_in": "revPBE", "starting_structure": "a measured one from the Crystallography Open Database", "before_relaxation": {"space_group": "P2/c", "cell": {"a": 8.864, "b": 4.478, "c": 10.178, "beta": 124.44}, "sites": [["Ag", "2e", 0, 0.0182, 0.25], ["Au", "2b", 0.5, 0.5, 0], ["Te", "4g", 0.2014, 0.4722, 0.2011], ["Te", "4g", 0.3089, 0.0955, 0.0455]]}}, "measured": ["Measured at an unlisted temperature: a = 8.864 Å, b = 4.478 Å, c = 10.178 Å and β = 124.44° (TMPM. Tschermaks Mineralogische und Petrographische Mitteilungen 33, 203, 1984; COD 1509207). The relaxed volume is 12.2% larger. In the measured cell, the relaxed fractional coordinates put every atom within 0.11 Å of its measured place."], "notes_on_the_results": {"notes": ["Relaxed AgAuTe₄: space group P2/c, 12 atoms in the primitive cell, 31.17 Å³ per atom, 7.24 g/cm³", "Neighbours: Ag has 6 Te (2 at 2.83, 2 at 3.00 and 2 at 3.44 Å) [AgTe₆ octahedron, uneven bonds, angles 71 to 110°]. Au has 6 Te (2 at 2.72, 2 at 2.75 and 2 at 3.59 Å) [AuTe₄ square, angles 84 to 96°; 2 more Te at 4.28 Å]. Te1 has 1 Au at 2.72 Å, 1 Te at 2.84 Å and 2 Ag at 3.00 and 3.44 Å. Te2 has 2 Au at 2.75 and 3.59 Å, 1 Ag at 2.83 Å and 1 Te at 2.84 Å.", "Formation energy: −0.080 eV per atom, from fcc Ag (space group Fm-3m), fcc Au (space group Fm-3m) and trigonal Te (space group P3_121).", "Magnetism: no moments. No lower state came from starting with parallel spins.", "Band gap (revPBE): none, as the valence and conduction bands overlap, by at least 0.16 eV. The density of states at the Fermi level, averaged over about 0.1 eV, is 0.04 per eV per atom."]}, "run_times": {"this_calculation": ["revPBE single point, 4 runs (12 atoms): from 9 s (100 k-points, light settings) to 14 s (100 k-points, spin-polarised, light settings) on 4 vCPUs (AMD EPYC), summing to 47 s.", "revPBE single point (12 atoms, 270 k-points): 7 s on 16 vCPUs (AMD EPYC).", "revPBE relaxation (12 atoms, 112 k-points, 8 steps): 21 s on 16 vCPUs (Intel Xeon).", "revPBE single point with band energies (12 atoms, 120 k-points, bands at 198 k-points): 13 s on 16 vCPUs (AMD EPYC).", "revPBE single point with band energies, 2 runs (12 atoms, 120 k-points): 13 s (bands at 22 k-points) and 15 s (bands at 26 k-points) on 4 vCPUs (AMD EPYC).", "Together these used 16 vCPU-minutes."]}}